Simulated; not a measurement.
{"formula": "C10H9BrClNO2", "space_group": "P2_1", "property": "spin–orbit splittings at the band edges", "method": {"name": "r²SCAN with spin–orbit coupling", "program": "dft", "known_error": "In our tests on 11 semiconductors with no atom heavier than tellurium, r²SCAN's split-off energies were typically 5% under the measured ones (in Carrier and Wei, arXiv:cond-mat/0403409), while its gaps are usually too narrow, and its spin splittings have had only one test against measurement (Sakano et al., arXiv:1205.3005)."}, "notes": ["The bands, and so the gap, were made self-consistent with spin–orbit coupling, with no atom moved.", "Coordinates of k are in the reciprocal axes of the conventional cell.", "The remaining notes are on the crystal's structure and ground state.", "In a crystal of molecules, the gap in r²SCAN+rVV10 was typically 35 to 45% narrower than by G₀W₀ in our tests."], "values": {"r²SCAN_gap_without_the_coupling_eV": 4.14, "r²SCAN_gap_with_the_coupling_eV": 4.14, "valence_top_at": "zone-boundary point k = (0.5, 0, −0.5)", "conduction_bottom_at": "zone-boundary point k = (0.5, 0, −0.5)", "valence_spin_splitting_meV": 0, "valence_spin_splitting_coefficient_α_eV_Å": "under 0.05", "conduction_spin_splitting_meV": 0, "conduction_spin_splitting_coefficient_α_eV_Å": "under 0.05"}, "structure": {"cell": {"a": 5.86, "b": 7.578, "c": 11.239, "beta": 95.91}, "sites": [["C", "2a", 0.0009, 0, 0.0615], ["C", "2a", 0.0327, 0.9372, 0.3784], ["C", "2a", 0.0393, 0.7422, 0.3396], ["C", "2a", 0.0617, 0.555, 0.7258], ["C", "2a", 0.0815, 0.0721, 0.1719], ["C", "2a", 0.126, 0.0145, 0.9633], ["C", "2a", 0.2925, 0.1599, 0.1837], ["C", "2a", 0.3341, 0.1031, 0.9773], ["C", "2a", 0.3909, 0.8154, 0.4326], ["C", "2a", 0.4198, 0.1749, 0.0867], ["H", "2a", 0.0222, 0.7271, 0.2424], ["H", "2a", 0.0797, 0.453, 0.5505], ["H", "2a", 0.0599, 0.9598, 0.8776], ["H", "2a", 0.0909, 0.1638, 0.6226], ["H", "2a", 0.164, 0.4337, 0.9494], ["H", "2a", 0.2317, 0.5045, 0.7577], ["H", "2a", 0.3306, 0.0795, 0.4648], ["H", "2a", 0.3556, 0.2221, 0.2676], ["H", "2a", 0.4187, 0.7455, 0.9047], ["O", "2a", 0.2629, 0.6788, 0.3852], ["O", "2a", 0.4117, 0.2934, 0.5235], ["N", "2a", 0.2705, 0.9664, 0.422], ["Br", "2a", 0.4985, 0.1371, 0.8417], ["Cl", "2a", 0.1178, 0.7732, 0.6668]], "relaxed_in": "r²SCAN+rVV10", "starting_structure": "a measured one from the Crystallography Open Database"}, "ground_state": {"method": "r²SCAN+rVV10", "program": "dft", "energy_above_hull_meV_per_atom": 259, "magnetic_order": "none"}, "notes_on_the_results": {"notes": ["Without the coupling, neither edge is a threefold level that lies clear of the other bands, so no split-off energy is given.", "Spins at the valence edge: the band's two branches lie within 1 meV of each other. Near the zone-boundary point k = (0.5, 0, −0.5) they have no splitting that is linear in k, or one with a coefficient under 0.05 eV Å. The fit gives about 0.049, which is too small to be resolved here.", "Spins at the conduction edge: the band's two branches lie within 1 meV of each other. Near the zone-boundary point k = (0.5, 0, −0.5) they have no splitting that is linear in k, or one with a coefficient under 0.05 eV Å."]}, "run_times": {"this_property": ["r²SCAN single point, 2 runs (48 atoms): 9 s (24 k-points) and 20 s (90 k-points) on 16 vCPUs (AMD EPYC).", "r²SCAN single point with band energies, 3 runs (48 atoms, 24 k-points): from 10 s (bands at 22 k-points) to 34 s (bands at 76 k-points) on 16 vCPUs (AMD EPYC), summing to 60 s.", "r²SCAN+SOC single point with band energies (48 atoms, 24 k-points, with a search for the band edges over many further k-points): 91 s on 16 vCPUs (AMD EPYC).", "Together these used 48 vCPU-minutes."]}}